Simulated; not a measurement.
{"formula": "KClF6", "space_group": "R-3", "property": "lattice thermal conductivity", "of": {"temperature_K": 600}, "method": {"name": "the phonons' Boltzmann equation with three-phonon, four-phonon and isotope scattering, and wave-like tunnelling between branches, on forces from r²SCAN", "program": "The DFT code, phono3py 4.13 and FourPhonon 1.3, with our own scripts for the force constants", "known_error": "In our tests near 300 K, some in PBEsol, crystals that were too anharmonic for this method or had imaginary modes came out at 0.3 to 4 times the measured value."}, "notes": ["The crystal is taken as perfectly ordered, and any mixing of its elements on one kind of site, as in a solid solution, would usually lower the conductivity, and greatly if their masses differ widely.", "Wavevectors q are in the reciprocal axes of the conventional cell.", "The remaining notes are on the crystal's structure and ground state.", "The gap of a halide in r²SCAN is typically 25 to 35% too narrow, by our tests."], "caution": "Some of these results are doubtful; see the notes after them.", "structure": {"cell": {"a": 7.396, "c": 7.11}, "sites": [["K", "3a", 0, 0, 0], ["Cl", "3b", 0, 0, 0.5], ["F", "18f", 0.0651, 0.2205, 0.6488]], "relaxed_in": "r²SCAN", "starting_structure": "a calculated one from the Alexandria database"}, "values": {"conductivity_W_per_m_K": null}, "ground_state": {"method": "r²SCAN", "program": "dft", "energy_above_hull_meV_per_atom": 0, "magnetic_order": "none"}, "notes_on_the_results": {"notes": ["The conductivity isn't settled, since at 600 K the calculated widths of its phonons are on average 31.3% of their frequencies, counting none as over 100%, and we trust this perturbation theory only up to 8%. Without four-phonon scattering, whose calculated rates are unsure once they are so high, the mean width would be 12.1%. The fitted force constants give no imaginary phonon.", "The solution itself came to 0.81 W/(m K), as a mean over directions. That and the figures below may be far off, and count as no values. In our tests, crystals that were too anharmonic mostly came out at 0.4 to 0.9 times their measured conductivities, but CuI at 4 times. The force constants were fitted to the forces in 170 randomly displaced supercells, with Born charges found by perturbation theory with r²SCAN.", "By direction, the solution came to 0.79 W/(m K) in the plane of a and b, and 0.83 along c.", "The heat capacity is 2.83 MJ/(m³ K). In displacements as large as classical thermal motion's, the cubic forces are 24% of the harmonic ones. The strongest bonds set that figure, which says little of a loosely held atom. Over all the modes, most of which carry little heat, the phonons' widths are on average 31.3% of their frequencies, and would be 12.1% without four-phonon scattering. Four-phonon collisions make 50% of the scattering of those that carry the heat.", "Half of the heat is carried by phonons below 268 cm⁻¹, and nine tenths below 681, in a spectrum that reaches 710 and whose widest gap runs from 383 to 531. Half is carried by free paths of over 0.96 nm, in modes that hold 3.2% of the heat capacity. Half is carried by phonons that are faster than 2.3 km/s, and half by those that live longer than 0.39 ps. These medians follow whichever modes still carry the heat, so more scattering can raise them.", "By frequency, in steps of 100 cm⁻¹ from zero, the shares of the heat are 46, 3, 2, 1, 0, 12 and 36%, with 1% above 700. By branch, counted from the lowest at each wavevector, the first 6 carry 15, 13, 13, 2, 1 and 1%, and the other 18 together 55%.", "These are the 8 modes with the largest shares of the heat on this mesh of 1,323 wavevectors, each with its number of equivalent wavevectors, its frequency, speed and lifetime, and their joint share: branch 3 at q = (1/7, 0, 1/9), ×6, 32 cm⁻¹, 3.4 km/s, 1.6 ps, 1.7%; branch 1 at q = (1/7, 0, 0), ×6, 12 cm⁻¹, 1.7 km/s, 5.2 ps, 1.7%; branch 3 at q = (1/7, 0, 0), ×6, 25 cm⁻¹, 3.4 km/s, 1.2 ps, 1.5%; branch 1 at q = (0, 0, 1/9), ×2, 11 cm⁻¹, 2.1 km/s, 12 ps, 1.4%; branch 2 at q = (0, 0, 1/9), ×2, 11 cm⁻¹, 2.1 km/s, 12 ps, 1.4%; branch 3 at q = (0, 0, 1/9), ×2, 22 cm⁻¹, 4.1 km/s, 3.1 ps, 1.3%; branch 3 at q = (0, 1/7, 1/9), ×6, 28 cm⁻¹, 3.0 km/s, 1.2 ps, 1.0%; branch 2 at q = (1/7, 0, 0), ×6, 15 cm⁻¹, 2.1 km/s, 1.6 ps, 0.8%. The modes nearest Γ also stand for the longer waves that the mesh misses, so their shares, and those of the lowest frequencies, depend on the mesh. The four-phonon rates are sampled at random, so the lifetime and share of a mode that is scattered mostly that way can be far off.", "It would be 56% higher without four-phonon scattering, 1% higher with one isotope of each element, and the same by relaxation times. Tunnelling between modes gives 64% of it, or 0.52 W/(m K), which is left out of the shares of the heat above. In grains of 100 nm, whose walls scatter every phonon, it is 0.80 W/(m K), or 99% as much. That includes 0.52 W/(m K) of tunnelling, which was calculated again with the walls' scattering added to the modes' widths. Of the heat in those grains, tunnelling aside, half is carried below 365 cm⁻¹ and nine tenths below 681, and the lowest three branches carry 41%. With tunnelling, the conductivity within such a grain is 0.79 W/(m K) along a, 0.79 along b and 0.82 along c. Tunnelling isn't calculated again for the mean values without four-phonon scattering and with one isotope of each element, but is held at 0.52 W/(m K).", "By the fitted force constants, the lowest optical mode at Γ is 69 cm⁻¹, moving the atoms mostly perpendicular to c, with 100% of its kinetic energy on F; and the lowest mode of the waves that double the cell, at q = (0, 1/2, 1), is 44 cm⁻¹, moving the atoms mostly along c, with 57% of its kinetic energy on F, 26% on K and 17% on Cl. A mode can be low because its atoms are heavy, so these shares needn't show which atom is held most loosely.", "At 600 K its phonons are strongly damped. Heat then also shifts their frequencies, which is left out, and can change the value by a third or more.", "A separate calculation of its harmonic spectrum, by frozen waves, found no imaginary mode at its own wavevectors."]}, "run_times": {"this_property": ["Drawing of randomly displaced supercells: 2 s on 4 vCPUs (AMD EPYC).", "r²SCAN single point, 174 runs: from 9 s (24 atoms, 2×2×2 k-mesh) to 38 s (40 atoms, 12 k-points) on 4 vCPUs (Intel Xeon), summing to 53 min.", "r²SCAN DFPT permittivity and Born charges with their ground state (8 atoms, 100 k-points, further k-points of its own for the field's response): 7 s on 16 vCPUs (Intel Xeon).", "phono3py and FourPhonon, phonon Boltzmann transport with three-phonon scattering and randomly sampled four-phonon processes, after a fit of force constants to given forces (8 atoms, 1,323 three-phonon q-points): 4.3 min on 16 vCPUs (AMD EPYC).", "Together these used 4.7 vCPU-hours."]}}